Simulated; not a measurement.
{"material": "Two layers of MoSi₂N₄, parallel", "series": ["Two layers of MoSi₂N₄, parallel: the biaxial strain changes", "Two layers of MoSi₂N₄, parallel: the vertical pressure changes", "One layer on MoSi₂N₄, parallel, on a common lattice: the upper layer changes", "MoSi₂N₄ on one layer, parallel, on a common lattice: the lower layer changes", "Bilayers of one compound, of MoSi₂N₄'s type, in which one layer is the mirror image of the other: the compound changes"], "method": "Plane-wave PAW DFT in VASP, with static nuclei and a dipole correction, for a free-standing stack. It's relaxed in r²SCAN+rVV10 at 550 eV and 15×15 k-points, and again in each of rev-vdW-DF2, optB86b-vdW and LDA, on that method's own lattice. The lattice is the lone layer's. HSE06-D3(BJ) gives single points on the r²SCAN+rVV10 structures, at 450 eV and 6×6 k-points. Levels are generalised Kohn–Sham ones, on the mesh and the lines of symmetry, or for HSE06 on its mesh and at the main method's edges and valleys. Spin–orbit coupling is left out unless it's named, and starts with spin were tried in r²SCAN+rVV10. Each layer's type of structure is assumed, and it may never have been made in that form. The whole upper layer is shifted along the cell's long diagonal, and at each shift only its mean place in the plane is held. Each stacking keeps its symmetry, which in the hollows is threefold. Barriers and stresses are read from a Fourier series through those energies and slopes. Real bilayers switch by moving their walls, so the barrier gives no coercive field. The FFT grids are set by hand, so that compared runs share them, and VASP warns wherever one is under its accurate size.", "definitions": "In the eclipsed stacking the facing anions lie over each other, and the hollow ones are a third and two thirds of the cell's long diagonal from it. A stacking's letters are its planes' sites from the bottom, with capitals for the anions and a space between layers. Two layers are parallel if the sites run the same way from the first plane of each to its second. The binding energy is against the layers alone on the same lattice, per area of one interface, and a spacing is between the facing planes of atoms. The potential's step is the electrostatic potential in the vacuum above less that below, and so is positive where the dipole points up. An electron's vacuum level is that much higher below than above. The polarisation is the dipole per area, which is ε₀ times the step. The moved electrons are those that cross the middle of a gap as the layers are put together.", "known_errors": ["Against measurements, r²SCAN+rVV10's mean absolute error, as a share of their mean, is 16% for the steps of BN's and four dichalcogenides' parallel stacks of 2 to 6 layers (chiefly Wang et al., arXiv:2108.07659, and Cao et al., arXiv:2407.20303; 14 values, mostly too low; 18% in changes between like cases, with 13 of 16 the right way; mark met); 2.8% for a BN bilayer's steps up to 1.7 GPa (arXiv:2609.30491; 5 values, mostly too high; 13% in changes between like cases, with 10 of 10 the right way; mark met); 6% for the splittings at K between the layers of WSe₂ (2 values; 36% in changes between like cases, with 1 of 1 the right way; mark met); 7% for bilayers' shear modes (10 values, mostly too low; 29% in changes between like cases, with 4 of 4 the right way; mark met); 6% for their breathing modes (7 values, mostly too low; 48% in changes between like cases, with 5 of 5 the right way; mark met); 51% for a shear wall's width in WS₂ (Weston et al., arXiv:1911.12664, who don't define it; 1 value, too high; mark missed); 0.3% for hexagonal layers' lattice constants, against their bulk crystals' (11 values, mostly too high; 2.2% in changes between like cases, with 53 of 53 the right way; mark met); 1.6% for the distances between layers' middles, against their bulk crystals' (13 values, mostly too high; 3.4% in changes between like cases, with 67 of 67 the right way; mark met). The marks are our own, and were set beforehand.", "Barriers and binding energies weren't checked against measurements. In an early sample of these bilayers, the bridge's energy differs from the RPA's by 6% (40 cases, and 30% at worst) in r²SCAN+rVV10, and by 77% (40 cases, mostly above, and 124% at worst) in HSE06-D3(BJ). Neither the RPA nor HSE06-D3(BJ) has its own spacings, on which that energy depends steeply.", "The LDA has no long-range dispersion. Its binding energies in an early sample of bilayers differ from r²SCAN+rVV10's by 34% (144 cases, mostly below, and 50% at worst).", "In an early sample, Quantum ESPRESSO differs from VASP by 7% (47 cases, mostly below, and at worst −9.9 against +1.9 mV) in the step, and 11% (56 cases, mostly below, and 18% at worst) in the bridge's energy. Each such percentage is the sum of the differences' sizes over the sum of the values'. A later case can differ by more than the sample's worst.", "A Janus layer's own step differs between the codes through Quantum ESPRESSO's potentials, which were made for PBE. In one MoSSe layer its step is 11% under VASP's with PseudoDojo's and 5% over with SG15's, while harder potentials move VASP's by under 2%.", "Band edges and gaps weren't checked against measurements. These methods' gaps, HSE06's included, are usually under a free layer's quasiparticle gap."], "layers_from_the_bottom": [{"layer": "MoSi₂N₄", "structure": "of MoSi₂N₄'s type", "r²SCAN+rVV10": {"own_lattice_constant_A": 2.891, "strain_percent": 0.0, "size_of_its_own_step_V": 0.0}}], "symmetry": "The two hollow stackings are each other's mirror images, with the same energy and opposite dipoles. So only the first is listed, and the bridge and the eclipsed stacking have no vertical dipole.", "lattice_constant_A": {"r²SCAN+rVV10": 2.891, "rev-vdW-DF2": 2.903, "optB86b-vdW": 2.903, "LDA": 2.878}, "binding_energy_in_the_lower_hollow_meV_per_A2": {"r²SCAN+rVV10": 26.52, "LDA": 9.02}, "stackings": {"first hollow": {"sites": "AbBcBbA BcCaCcB", "spacing_A": {"r²SCAN+rVV10": 2.996, "rev-vdW-DF2": 2.996, "optB86b-vdW": 2.988, "LDA": 2.999}, "potential's_step_mV": {"r²SCAN+rVV10": 129.3, "rev-vdW-DF2": 135.9, "optB86b-vdW": 137.1, "LDA": 135.6, "HSE06-D3(BJ)": 125.6}, "upward_force_left_on_the_upper_layer_eV_per_A_per_cell": {"HSE06-D3(BJ)": -0.069}, "electrons_moved_up_1e12_per_cm2": {"r²SCAN+rVV10": [-2.61]}, "rise_of_the_mean_potential_at_the_atoms_between_the_layers_mV": {"r²SCAN+rVV10": 126.3, "rev-vdW-DF2": 132.3, "rev-vdW-DF2 with spin–orbit coupling": 132.3, "optB86b-vdW": 134.0, "LDA": 132.1, "HSE06": 122.4}, "shear_mode_of_rigid_layers_per_cm": {"r²SCAN+rVV10": 18.4, "rev-vdW-DF2": 17.5, "optB86b-vdW": 17.7, "LDA": 16.7}, "breathing_mode_of_rigid_layers_per_cm": {"r²SCAN+rVV10": 33.7, "rev-vdW-DF2": 32.4, "optB86b-vdW": 32.8, "LDA": 27.8}, "gap_eV": {"r²SCAN+rVV10": 1.767, "rev-vdW-DF2": 1.602, "rev-vdW-DF2 with spin–orbit coupling": 1.598, "optB86b-vdW": 1.602, "LDA": 1.596, "HSE06": 2.246}, "valence_and_conduction_edges_against_the_vacuum_above_eV": {"r²SCAN+rVV10": [-5.327, -3.559], "rev-vdW-DF2": [-5.433, -3.831], "rev-vdW-DF2 with spin–orbit coupling": [-5.434, -3.836], "optB86b-vdW": [-5.392, -3.79], "LDA": [-5.409, -3.813], "HSE06": [-5.738, -3.491]}, "their_places": {"r²SCAN+rVV10": ["Γ, with 91% and 9% on the layers from the bottom", "K, with 0% and 100% on the layers from the bottom"], "rev-vdW-DF2 with spin–orbit coupling": ["Γ, with 91% and 9% on the layers from the bottom", "K, with 0% and 100% on the layers from the bottom"], "HSE06": ["Γ, with 91% and 9% on the layers from the bottom", "K, with 0% and 100% on the layers from the bottom"]}}, "bridge": {"sites": "midway between the hollows", "energy_over_the_first_hollow_meV_per_cell": {"r²SCAN+rVV10": 12.5, "LDA": 9.74, "HSE06-D3(BJ)": 17.11}, "spacing_A": {"r²SCAN+rVV10": 3.078, "LDA": 3.103}, "upward_force_left_on_the_upper_layer_eV_per_A_per_cell": {"HSE06-D3(BJ)": -0.07}}, "eclipsed": {"sites": "AbBcBbA AbBcBbA", "energy_over_the_first_hollow_meV_per_cell": {"r²SCAN+rVV10": 63.59, "rev-vdW-DF2": 56.58, "optB86b-vdW": 58.05, "LDA": 41.17, "HSE06-D3(BJ)": 88.14}, "spacing_A": {"r²SCAN+rVV10": 3.486, "rev-vdW-DF2": 3.474, "optB86b-vdW": 3.46, "LDA": 3.619}, "upward_force_left_on_the_upper_layer_eV_per_A_per_cell": {"HSE06-D3(BJ)": -0.061}}}, "sliding_between_the_hollows": {"change_in_the_step_from_the_first_to_the_second_mV": {"r²SCAN+rVV10": -258.7, "rev-vdW-DF2": -271.8, "optB86b-vdW": -274.3, "LDA": -271.2, "HSE06-D3(BJ)": -251.1}, "half_the_change_in_polarisation_pC_per_m": {"r²SCAN+rVV10": 1.145, "rev-vdW-DF2": 1.203, "optB86b-vdW": 1.214, "LDA": 1.201, "HSE06-D3(BJ)": 1.112}, "methods_agree_on_that_change's_sign": "yes", "barrier_from_the_lower_hollow_meV_per_cell": {"r²SCAN+rVV10": 12.5, "LDA": 9.74}, "barrier_from_the_lower_hollow_meV_per_A2": {"r²SCAN+rVV10": 1.727, "LDA": 1.357}, "largest_shear_stress_out_of_the_lower_hollow_MPa": {"r²SCAN+rVV10": 520.0, "rev-vdW-DF2": 465.0, "optB86b-vdW": 474.0, "LDA": 412.0}}, "lone_wall_between_opposite_domains": {"model": "These are worked out from each method's sliding curve and the layer's stiffness, by the continuum Frenkel–Kontorova model of two flat sheets that share the strain, and not from a cell with a wall in it. A shear wall runs along the slip, and a tensile one across it. The width is the slip over its steepest gradient.", "layer's_C11_and_C12_N_per_m": {"r²SCAN+rVV10": [579.1, 167.3], "rev-vdW-DF2": [538.8, 154.8], "optB86b-vdW": [539.1, 155.6], "LDA": [560.1, 168.8]}, "shear_wall's_energy_eV_per_nm": {"r²SCAN+rVV10": 1.647, "rev-vdW-DF2": 1.514, "optB86b-vdW": 1.527, "LDA": 1.423}, "shear_wall's_width_nm": {"r²SCAN+rVV10": 7.2, "rev-vdW-DF2": 7.35, "optB86b-vdW": 7.28, "LDA": 7.88}, "tensile_wall's_energy_eV_per_nm": {"r²SCAN+rVV10": 2.762, "rev-vdW-DF2": 2.537, "optB86b-vdW": 2.561, "LDA": 2.407}, "tensile_wall's_width_nm": {"r²SCAN+rVV10": 12.07, "rev-vdW-DF2": 12.32, "optB86b-vdW": 12.2, "LDA": 13.34}}, "r²SCAN+rVV10_along_the_long_diagonal": {"shift_from_the_eclipsed_stacking_A": [0.0, 0.835, 1.669, 2.086, 2.504], "energy_meV_per_cell": [63.59, 37.64, 0.0, 6.96, 12.5], "spacing_A": [3.486, 3.255, 2.996, 3.033, 3.078], "potential's_step_mV": [0.0, 26.3, 129.3, 87.4, 0.0]}, "r²SCAN+rVV10_structure_in_the_first_hollow": {"cell_A": [[2.5036, -1.4454, 0.0], [2.5036, 1.4454, 0.0], [0.0, 0.0, 32.0]], "fractional_positions": {"N": "0.0000 0.0000 0.2360; 0.3333 0.3333 0.3057; 0.3333 0.3333 0.3836; 0.0000 0.0000 0.4532; 0.3333 0.3333 0.5468; 0.6667 0.6667 0.6164; 0.6667 0.6667 0.6943; 0.3333 0.3333 0.7640", "Si": "0.3333 0.3333 0.2515; 0.3333 0.3333 0.4378; 0.6667 0.6667 0.5622; 0.6667 0.6667 0.7485", "Mo": "0.6667 0.6667 0.3446; 0.0000 0.0000 0.6554"}}, "run_times": ["r²SCAN+rVV10 relaxation in VASP, 7 runs (7 to 14 atoms): 124 to 772 s each on 16 vCPUs (AMD EPYC, Intel Xeon).", "r²SCAN+rVV10 relaxation in VASP, 4 runs (14 atoms): 620 to 1,013 s each on 32 vCPUs (AMD EPYC, Intel Xeon).", "r²SCAN+rVV10 single point and bands in VASP (14 atoms): 275 s on 32 vCPUs (AMD EPYC).", "r²SCAN+rVV10 single points in VASP (14 atoms): 1,277 s on 16 vCPUs (AMD EPYC).", "rev-vdW-DF2 relaxation in VASP, 2 runs (7 atoms): 90 to 238 s each on 8 vCPUs (AMD EPYC).", "rev-vdW-DF2 relaxation in VASP, 7 runs (7 to 14 atoms): 178 to 1,261 s each on 16 vCPUs (AMD EPYC, Intel Xeon).", "rev-vdW-DF2 single point and bands in VASP (14 atoms): 190 s on 32 vCPUs (AMD EPYC).", "rev-vdW-DF2 single point and bands with spin–orbit coupling in VASP (14 atoms): 958 s on 32 vCPUs (Intel Xeon).", "rev-vdW-DF2 single points in VASP (14 atoms): 550 s on 16 vCPUs (AMD EPYC).", "optB86b-vdW relaxation in VASP, 2 runs (7 atoms): 76 to 247 s each on 8 vCPUs (AMD EPYC).", "optB86b-vdW relaxation in VASP, 7 runs (7 to 14 atoms): 184 to 1,169 s each on 16 vCPUs (AMD EPYC, Intel Xeon).", "optB86b-vdW single point and bands in VASP (14 atoms): 161 s on 32 vCPUs (AMD EPYC).", "optB86b-vdW single points in VASP (14 atoms): 570 s on 16 vCPUs (AMD EPYC).", "LDA relaxation in VASP, 2 runs (7 atoms): 56 to 139 s each on 8 vCPUs (AMD EPYC).", "LDA relaxation in VASP, 7 runs (7 to 14 atoms): 165 to 869 s each on 16 vCPUs (AMD EPYC).", "LDA single point and bands in VASP (14 atoms): 125 s on 32 vCPUs (AMD EPYC).", "LDA single points in VASP (14 atoms): 489 s on 16 vCPUs (AMD EPYC).", "HSE06-D3(BJ) single point in VASP, 3 runs (14 atoms): 670 to 1,275 s each on 32 vCPUs (AMD EPYC, Intel Xeon).", "r²SCAN+rVV10 single points with spin in VASP (14 atoms): 1,234 s on 16 vCPUs (AMD EPYC).", "r²SCAN+rVV10 single points of the layers, together and alone, in VASP (14 atoms): 526 s on 16 vCPUs (AMD EPYC)."]}